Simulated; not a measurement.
{"formula": "Ba4SrSn5O15", "space_group": "P4/mmm", "property": "surface energy and band edges", "of": {"face": "(0 0 1)", "terminations": ["BaO, with SnO2 at 2.07 Å, BaO at 4.14 Å, SnO2 at 6.23 Å and SrO at 8.22 Å beneath it as cut", "SnO2, with BaO at 2.07 Å, SnO2 at 4.14 Å, BaO at 6.21 Å, SnO2 at 8.30 Å and SrO at 10.29 Å beneath it as cut"]}, "method": {"name": "r²SCAN on a slab, with HSE06 for the band edges that are marked so", "program": "dft", "known_error": "In our tests on ten faces, ionisation energies were on average 0.4 eV off in HSE06 and 0.8 in r²SCAN, and up to 1.1 and 1.7 too low (MgO), and seven faces' affinities 0.3 and 0.4 eV off on average, and up to 0.9 and 1.2; the surface energy is untested."}, "notes": ["The band edges are the crystal's own, and leave out the face's states in the gap, which either side may hold.", "The cut breaks 23.6 Ba–O (2.92 Å) and 5.9 Sn–O (2.07 Å) bonds per nm², for the two new faces together.", "The slab's two sides differ, so its energy and stress are their means, and any pair of numbers is in the order of the terminations.", "The slab is bare and stoichiometric. A learned potential (PET-OMat) chose its cut and starting positions, from which r²SCAN relaxed it, with its middle held. A reconstruction may have been missed.", "The values leave out spin–orbit coupling.", "The remaining notes are on the crystal's structure and ground state.", "The gap of an oxide of Zn, Cd, In or tetravalent Sn in r²SCAN is often half the real one."], "values": {"mean_surface_energy_J_per_m2": 1.2, "ionisation_energy_eV": [3.9, 5.89], "electron_affinity_eV": [2.28, 4.27], "ionisation_energy_hse06_eV": [4.65, 6.48], "electron_affinity_hse06_eV": [2.09, 3.92], "filled_surface_states_above_valence_top_eV": 0.21, "empty_surface_states_below_conduction_bottom_eV": 0.8, "mean_tensile_surface_stress_averaged_over_directions_N_per_m": 2.2, "outer_atoms_move_out_from_slab_middle_A": [{"O": -0.01, "Ba": -0.13}, {"Sn": -0.05, "O": -0.03}]}, "structure": {"cell": {"a": 4.117, "c": 20.585}, "sites": [["Ba", "2g", 0, 0, 0.1979], ["Ba", "2g", 0, 0, 0.3994], ["Sr", "1a", 0, 0, 0], ["Sn", "1d", 0.5, 0.5, 0.5], ["Sn", "2h", 0.5, 0.5, 0.098], ["Sn", "2h", 0.5, 0.5, 0.2989], ["O", "1c", 0.5, 0.5, 0], ["O", "2e", 0, 0.5, 0.5], ["O", "2h", 0.5, 0.5, 0.1985], ["O", "2h", 0.5, 0.5, 0.3995], ["O", "4i", 0, 0.5, 0.0963], ["O", "4i", 0, 0.5, 0.2988]], "relaxed_in": "r²SCAN", "starting_structure": "a calculated one from the Materials Project", "slab": {"atoms": 50, "thickness_A": 41.2, "surface_cell": {"a": 4.12, "b": 4.12, "gamma": 90.0}}}, "ground_state": {"method": "r²SCAN", "program": "dft", "energy_above_hull_meV_per_atom": 7, "magnetic_order": "none"}, "notes_on_the_results": {"notes": ["Another cut of this face gives 1.19 J/m², as the mean of its two sides."]}, "run_times": {"this_property": ["The learned potential PET-OMat, first guess at the structure, which DFT may not use (25 atoms): 13 s on 4 vCPUs (AMD EPYC).", "The learned potential PET-OMat, screening and relaxations of candidate slabs, 5 runs: from 40 s (at most 128 atoms, 1 face) to 6.3 min (at most 128 atoms, 12 faces) on 16 vCPUs, summing to 12 min.", "r²SCAN single point, 23 runs: from 21 s (50 atoms, 25 k-points, cell with vacuum) to 14 min (125 atoms, 42 k-points, cell with vacuum) on 16 vCPUs (Intel Xeon), summing to 1.7 h.", "r²SCAN single point, 12 runs: from 16 s (25 atoms, 30 k-points) to 5.6 min (25 atoms, 714 k-points) on 4 vCPUs, summing to 15 min.", "r²SCAN relaxation in a fixed cell, 3 runs (cell with vacuum): from 16 s (25 atoms, 16 k-points, 5 steps) to 2.2 min (75 atoms, 4 k-points, 6 steps) on 4 vCPUs (Intel Xeon), summing to 3.1 min.", "r²SCAN relaxation in a fixed cell, 9 runs (cell with vacuum): from 40 s (50 atoms, 36 k-points, 4 steps) to 13 min (125 atoms, 18 k-points, 8 steps) on 16 vCPUs (Intel Xeon), summing to 42 min.", "r²SCAN single point with band energies, 3 runs (cell with vacuum): from 63 s (50 atoms, 49 k-points, bands at 23 k-points) to 6.7 min (125 atoms, 14 k-points, bands at 15 k-points) on 16 vCPUs (Intel Xeon), summing to 8.9 min.", "r²SCAN single point with band energies, 2 runs (25 atoms, bands at 1 k-point): 14 s (25 k-points) and 18 s (36 k-points) on 4 vCPUs (Intel Xeon).", "HSE06 single point with band energies (25 atoms, 36 k-points, bands at 1 k-point): 20 s on 16 vCPUs (AMD EPYC).", "HSE06 single point, 4 runs (cell with vacuum): from 43 s (25 atoms, 16 k-points) to 6.2 min (75 atoms, 5 k-points) on 16 vCPUs (Intel Xeon), summing to 13 min.", "Together these used 49 vCPU-hours.", "These runs were for 8 cuts of its faces together."]}}